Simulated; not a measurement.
{"formula": "EuIrGe3", "space_group": "I4mm", "property": "the elastic constants, and the bulk, shear and Young's moduli, in a hybrid", "method": {"name": "small strains in a hybrid, starting from the crystal as relaxed in B3LYP", "program": "dft", "run_in": "B3LYP", "in_general": "The crystal is strained slightly along each independent direction, in the hybrid that relaxed it and its own magnetic order. Each cell's atoms are relaxed on a coarse k-mesh, and r²SCAN's change of stress on a fine one corrects for that, except in a magnetic or correlated insulator, or where a strain nearly closes r²SCAN's gap. The moduli are Hill's means at 0 K. The DFT code relaxes the crystal and each strained cell's atoms, and gives the stresses. Our own scripts combine them and fit the constants.", "caveats": ["Those differ slightly, which adds to the error of any difference between the runs, and can by itself fail a check."]}, "caution": "Some of these results are doubtful; see the notes after them.", "structure": {"cell": {"a": 4.533, "c": 10.189}, "sites": [["Eu", "2a", 0, 0, 0], ["Ir", "2a", 0, 0, 0.3477], ["Ge", "2a", 0, 0, 0.5838], ["Ge", "4b", 0, 0.5, 0.2455]], "relaxed_in": "B3LYP", "starting_structure": "a calculated one from the Materials Project"}, "values": {"bulk_modulus_in_GPa": 82, "shear_modulus_in_GPa": 39, "Young's_modulus_in_GPa": 100}, "notes_on_the_results": {"notes": ["The DFT code strained the relaxed crystal in B3LYP. Its largest moment is 6.89 μB. Its stresses are corrected for a coarse k-mesh by runs of r²SCAN. r²SCAN has next to no gap there, so a second coarse mesh checks that correction. With unscreened exchange a metal's shear constants may be further off.", "Elastic constants in GPa (atoms relaxed under strains of about 2%, x along a and y in the plane of a and b): C₁₁ = 147, C₁₂ = 40.5, C₁₃ = 54.9, C₃₃ = 148, C₄₄ = 31.2, C₆₆ = 37.0.", "A polycrystal, by Hill's mean: bulk modulus 82.4 GPa, shear modulus 38.5 GPa, Young's modulus 100 GPa, Poisson's ratio 0.30.", "With 243 k-points on the coarse mesh in place of 147, the bulk and shear moduli are 81.6 and 39.1 GPa, and single strains' stiffnesses move by up to 8%.", "Held at B3LYP's lattice and not its own, and with its atoms relaxed, r²SCAN gives a bulk modulus of 74.9 GPa and a shear modulus of 39.7 GPa."], "on_the_method": {"caveats": ["The DFT code strained the relaxed crystal in B3LYP. Its largest moment is 6.89 μB. Its stresses are corrected for a coarse k-mesh by runs of r²SCAN.", "r²SCAN has next to no gap there, so a second coarse mesh checks that correction. With unscreened exchange a metal's shear constants may be further off.", "With 243 k-points on the coarse mesh in place of 147, the bulk and shear moduli are 81.6 and 39.1 GPa, and single strains' stiffnesses move by up to 8%."]}}, "run_times": {"this_calculation": ["r²SCAN relaxation in a fixed cell for the elastic constants, 5 runs (5 atoms, 15×15×15 k-mesh, spin-polarised): from 2.7 min (4 steps) to 17 min (5 steps) on 16 vCPUs, summing to 40 min.", "B3LYP relaxation in a fixed cell for the elastic constants, 5 runs (5 atoms, 147 k-points, spin-polarised): from 5.2 min (4 steps) to 17 min (5 steps) on 16 vCPUs, summing to 55 min.", "r²SCAN single point for the elastic constants, 9 runs (5 atoms, spin-polarised): from 17 s (147 k-points) to 33 s (243 k-points) on 4 vCPUs (Intel Xeon), summing to 3.7 min.", "r²SCAN single point for the elastic constants, 5 runs (5 atoms, 15×15×15 k-mesh, spin-polarised): 66 s to 4.4 min each on 16 vCPUs, summing to 13 min.", "B3LYP single point for the elastic constants, 4 runs (5 atoms, 243 k-points, spin-polarised): 3.3 to 6.7 min each on 16 vCPUs, summing to 19 min.", "Together these used 34 vCPU-hours."]}}